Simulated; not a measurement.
{"property": "segregation of a dopant, solute or vacancy to a planar fault", "host": "Ti", "host_structure": "hcp", "fault": "I2 stacking fault on (0 0 0 1)", "guest": "Pt on a site of Ti", "series": ["Guests on sites of Ti at the I2 stacking fault on (0 0 0 1) in hcp Ti"], "definition": "A segregation energy is that of the cell with the guest at a site, less that with it at the reference, 10.5 Å from the fault's middle. A negative one means that the fault binds the guest.", "method": "r²SCAN, with plane waves and PAW, in a fixed periodic cell of 120 sites, in which the faults lie 23 Å apart and the guest 10.2 Å from its images. The learned potential PET-MAD, which knows no charge, relaxed 15 starts, with the guest or its neighbours pushed off each site. r²SCAN relaxed every atom, from each ideal site, keeping each start's symmetry. The plane waves faded out smoothly about a cutoff of 570 eV, with Gaussian smearing of 0.2 eV, and energies are taken to zero width. It was relaxed on 3×3×1 k-points, and its energy is on 6×6×2. The DFT code's search for lower electronic states ran on each final structure, on the coarser mesh, and included magnetic ones. PBEsol and RPBE repeated the main sites as single points on r²SCAN's structures, at 330 and 330 eV. The structures were scaled by 0.989 for PBEsol and 1.011 for RPBE, which brings the pure host to that functional's own volume. There is no spin–orbit coupling, and no vibration or temperature. Neighbours are listed out to 3.51 Å, or to 1.22 times the nearest one's distance if that is more.", "known_errors": "No segregation energy has been checked directly. The changes that they imply in an intrinsic fault's energy missed their check against four measured alloys of Cu and Ag, with 5 to 10% of solute: all fell, as measured, but the median error was 75% (8 mJ/m²), and the three of Cu fell too far. Wider or longer cells, or denser k-meshes, moved the energies of ten substitutional solutes in nonmagnetic elemental metals by 0.005 eV (5%) on average, and at most by 0.02. Larger cells weren't tried in compounds. A search with three times the starts and no symmetry changed one of 13 cases drawn at random, none of them an interstitial, by over 0.01 eV. That was Ni in TiN, by 0.06, which can leave its site in several directions. A metal's expansion is an estimate, corrected by the finer mesh's stress and a guessed stiffness, and can differ by 0.05 Å from its relaxed structure's.", "doubts": ["Some of these results are doubtful; see the notes after them."], "segregation_energy_on_the_site_nearest_the_fault's_middle_eV": {"r2SCAN": -0.214, "PBEsol": -0.141, "RPBE": -0.16}, "agreement": "The methods agree on the sign. They span 0.073, or 43% of their mean size.", "lowest_site_near_the_fault": {"height_ang": -3.51, "segregation_energy_eV": {"r2SCAN": -0.247, "PBEsol": -0.23, "RPBE": -0.201}}, "sites": [{"height_ang": -1.17, "segregation_energy_eV": {"r2SCAN": -0.214, "PBEsol": -0.141, "RPBE": -0.16}, "r2SCAN": {"without_the_guest": {"stacking": "cubic", "neighbours_ang": "3 Ti at 2.888, 3 Ti at 2.895, 6 Ti at 2.936"}, "neighbours_ang": "2 Ti at 2.858, 1 Ti at 2.863, 3 Ti at 2.877, 6 Ti at 2.939", "move_off_the_site_ang": 0.03, "moment_muB": -0.0, "segregation_on_the_coarser_mesh_eV": -0.181}}, {"height_ang": -3.51, "segregation_energy_eV": {"r2SCAN": -0.247, "PBEsol": -0.23, "RPBE": -0.201}, "r2SCAN": {"without_the_guest": {"stacking": "hexagonal", "neighbours_ang": "3 Ti at 2.883, 3 Ti at 2.888, 6 Ti at 2.936"}, "neighbours_ang": "3 Ti at 2.803, 3 Ti at 2.855, 6 Ti at 2.944", "move_off_the_site_ang": 0.05, "segregation_on_the_coarser_mesh_eV": -0.235}}, {"height_ang": -5.84, "segregation_energy_eV": {"r2SCAN": -0.042}, "r2SCAN": {"without_the_guest": {"stacking": "hexagonal", "neighbours_ang": "3 Ti at 2.868, 3 Ti at 2.883, 6 Ti at 2.936"}, "neighbours_ang": "3 Ti at 2.823, 3 Ti at 2.834, 6 Ti at 2.935", "move_off_the_site_ang": 0.01, "segregation_on_the_coarser_mesh_eV": -0.044}}, {"height_ang": -8.16, "segregation_energy_eV": {"r2SCAN": 0.002}, "r2SCAN": {"without_the_guest": {"stacking": "hexagonal", "neighbours_ang": "3 Ti at 2.868, 3 Ti at 2.876, 6 Ti at 2.936"}, "neighbours_ang": "3 Ti at 2.826, 3 Ti at 2.832, 6 Ti at 2.931", "move_off_the_site_ang": 0.0, "segregation_on_the_coarser_mesh_eV": 0.003}}, {"height_ang": -10.48, "role": "the reference", "stands_at_eV": 0.0, "r2SCAN": {"without_the_guest": {"stacking": "hexagonal", "neighbours_ang": "3 Ti at 2.871, 3 Ti at 2.876, 6 Ti at 2.936"}, "neighbours_ang": "5 Ti at 2.830, 1 Ti at 2.833, 6 Ti at 2.930", "move_off_the_site_ang": 0.01}}], "change_in_the_fault's_energy_for_each_percent_of_those_sites_mJ_per_m2": {"about": "It's an estimate for dilute guests spread at random, with no segregation. One part sums the energies on the 6 atomic planes of Ti nearest the fault, and is uncertain by about 0.6, from the reference alone. The other is from the fault's own stress, as each per cent changes the lattice by −0.093%, taken as alike along all axes.", "r2SCAN": -22.3, "its_parts": {"from_the_sites": -21.6, "from_the_lattice": -0.7}}, "relaxation_volume_at_the_reference_from_the_cell's_pressure_r2SCAN_ang3": -4.8, "clean_fault_r2SCAN": {"energy_mJ_per_m2": 343, "expansion_along_the_normal_ang": 0.08, "volume_for_each_site_ang3": 17.38}, "perfect_crystal_r2SCAN": {"space_group": "P6_3/mmc (194)", "unstrained_cell_to_which_the_indices_refer": {"a_ang": 2.936, "b_ang": 2.936, "c_ang": 4.639, "alpha": 90.0, "beta": 90.0, "gamma": 120.0}, "bulk_modulus_at_fixed_shape_and_sites_GPa": 117}, "structures_r2SCAN": {"about": "The atoms are those nearest the guest, in Å from it, with z along the fault's normal.", "cell_ang": [[8.808, -5.085, 0.0], [0.0, 10.17, 0.0], [-1.468, -0.848, 23.278]], "at_a_height_of_-1.17_ang": ["Pt 0.000 0.000 0.000", "Ti 0.001 -1.689 2.305", "Ti -1.462 0.846 2.305", "Ti 1.469 0.848 2.306", "Ti -1.421 -0.820 -2.363", "Ti 1.420 -0.820 -2.365", "Ti 0.000 1.640 -2.365", "Ti 1.470 2.543 -0.051", "Ti 2.937 0.002 -0.051", "Ti -1.468 -2.546 -0.052", "Ti 1.467 -2.547 -0.053", "Ti -2.939 0.002 -0.052", "Ti -1.473 2.544 -0.053", "Ti -2.995 -1.729 2.356", "Ti 2.998 -1.729 2.357", "Ti 0.002 3.461 2.357", "Ti 2.987 1.724 -2.400", "Ti -0.001 -3.449 -2.400", "Ti -2.987 1.724 -2.400", "Ti -0.001 0.000 -4.668", "Ti -1.463 -0.845 4.600", "Ti 1.466 -0.844 4.600", "Ti 0.002 1.691 4.600", "Ti -1.475 -4.184 2.300", "Ti -4.361 0.815 2.300", "Ti 1.480 -4.183 2.300", "Ti -2.883 3.373 2.300", "Ti 4.383 -0.860 -2.349", "Ti 1.447 4.226 -2.349", "Ti 2.935 -3.367 -2.349"], "at_the_reference": ["Pt 0.000 0.000 0.000", "Ti -1.440 -0.832 2.287", "Ti 1.441 -0.831 2.287", "Ti 0.001 1.664 2.287", "Ti 1.438 -0.831 -2.294", "Ti 0.000 1.661 -2.294", "Ti -1.439 -0.831 -2.295", "Ti -1.403 -2.571 -0.008", "Ti -2.928 0.070 -0.008", "Ti 1.525 2.501 -0.008", "Ti 2.929 0.070 -0.008", "Ti 1.404 -2.572 -0.008", "Ti -1.526 2.502 -0.008", "Ti 2.981 1.721 2.338", "Ti 0.000 -3.441 2.339", "Ti -2.980 1.721 2.339", "Ti 2.981 1.721 -2.348", "Ti 0.000 -3.442 -2.349", "Ti -2.981 1.721 -2.349", "Ti 0.000 0.000 4.559", "Ti 0.001 0.001 -4.577", "Ti -4.385 -0.833 2.306", "Ti -2.913 -3.381 2.306", "Ti 2.914 -3.381 2.307", "Ti -1.471 4.214 2.307", "Ti 2.914 -3.381 -2.316", "Ti 4.385 -0.834 -2.315", "Ti -1.471 4.214 -2.316", "Ti 1.471 4.214 -2.315", "Ti -4.358 -2.516 -0.007"]}, "notes_on_the_results": {"doubts": ["r²SCAN gave the host's atoms moments of up to 0.33 μB, though it isn't a magnet. It tends to overstate metals' magnetism."]}, "run_times": ["r²SCAN relaxation of the perfect crystal, in the DFT code (2 atoms): 17 s on 8 vCPUs (AMD EPYC).", "r²SCAN relaxation of a fault, with single points of it and of the perfect crystal, in the DFT code (10 atoms): 127 s on 16 vCPUs (AMD EPYC).", "a search of a guest's sites and forms on the learned potential PET-MAD (120 atoms): 24 s on 16 vCPUs (Intel Xeon).", "r²SCAN runs of the wide cell without a guest, in the DFT code, 2 runs (120 atoms): 96 to 194 s each on 16 vCPUs (AMD EPYC).", "r²SCAN relaxation and single point of a guest at one site, in the DFT code, 5 runs (120 atoms): 1,905 to 7,190 s each on 32 vCPUs (AMD EPYC 9755).", "PBEsol search for the perfect crystal's volume, in the DFT code (2 atoms): 5 s on 8 vCPUs (AMD EPYC).", "PBEsol single points on r²SCAN's structures, in the DFT code, 3 runs (120 atoms): 603 to 957 s each on 16 vCPUs (AMD EPYC 9755, Intel Xeon).", "RPBE search for the perfect crystal's volume, in the DFT code (2 atoms): 7 s on 8 vCPUs (AMD EPYC).", "RPBE single points on r²SCAN's structures, in the DFT code, 3 runs (120 atoms): 534 to 1,000 s each on 16 vCPUs (AMD EPYC 9755, Intel Xeon, Intel Xeon 6975P-C)."]}